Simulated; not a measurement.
{"formula": "MnFeCl5", "space_group": "C2/c", "property": "refractive index and optical absorption", "method": {"name": "r²SCAN+U+rVV10 by independent particles, moved to HSE06's gap, without excitons, local fields, phonons or spin–orbit coupling", "program": "dft", "known_error": "We have no test on magnets, and in our tests on 54 other crystals with direct gaps over 1.2 eV, it missed the refractive index measured below the gap by 3% on average."}, "notes": ["In a magnet one shift for all transitions is crude, and those within an ion's own shell, which colour many such crystals, are missing.", "The onsets share the error of HSE06's gap. In our tests on 44 magnetic insulators of 3d metals, HSE06 missed the measured gap, mostly an edge of absorption, by 0.7 eV on average, and was usually too wide.", "The remaining notes are on the crystal's structure and ground state.", "In our tests on five chlorides and bromides, the gap in r²SCAN with a U was up to 1.5 eV too narrow.", "r²SCAN+U+rVV10 can choose the wrong magnetic order, or give one to a crystal that really has none."], "values": {"refractive_index_at_long_wavelengths": 1.95, "electronic_permittivity": 3.82, "refractive_index_at_589_nm": 2.36, "refractive_index_at_589_nm_by_polarisation": {"along b": 2.14, "at 10° from a": 2.24, "nearly perpendicular to the ab plane": 2.67}, "birefringence_at_long_wavelengths": 0.065, "birefringence_at_589_nm": 0.528, "abbe_number": null, "onset_of_direct_absorption_at_1_per_μm_eV": 1.93, "onset_above_band_gap_eV": 0.12, "onset_of_direct_absorption_at_10_per_μm_eV": 2.84, "direct_absorption_at_589_nm_per_μm": 4.1, "efficiency_of_an_ideal_solar_cell_0.5_μm_thick_by_direct_absorption_percent": 21.9}, "structure": {"cell": {"a": 9.672, "b": 9.164, "c": 9.34, "beta": 118.78}, "sites": [["Mn", "4a", 0, 0, 0], ["Fe", "4e", 0, 0.4039, 0.25], ["Cl", "4e", 0, 0.9253, 0.25], ["Cl", "8f", 0.0336, 0.273, 0.4632], ["Cl", "8f", 0.2047, 0.4472, 0.8407]], "relaxed_in": "r²SCAN+U+rVV10 (U = 1.7 eV on Mn and 2.5 eV on Fe)", "starting_structure": "a calculated one from the Alexandria database"}, "ground_state": {"method": "r²SCAN+U+rVV10", "program": "dft", "energy_above_hull_meV_per_atom": 70, "magnetic_order": "ferrimagnetic"}, "notes_on_the_results": {"notes": ["Every transition is moved up by 0.67 eV, which makes the least direct gap 1.91 eV, as in HSE06. The band gap in HSE06 is 1.81 eV, and without phonons nothing is absorbed between the two.", "The transition across r²SCAN+U+rVV10's least direct gap, at Γ, is weak: its Kane energy 2|p|²/m is 0.23 eV, as a mean over polarisations. No transition at that point up to 3.0 eV higher has a mean Kane energy of 1 eV.", "Some polarisation reaches 1 per μm at 1.91 eV, and at 2.14 eV all of them do, a spread of 0.23 eV. The first polarisation lies at 14° from a and the last along b, 90° apart.", "Up to 9 eV, the mean ε₂, smoothed by 0.1 eV, has 6 peaks, of which the lowest in energy and the most prominent are 1.4 at 2.3 eV, 2.4 at 3.3 eV, 2.0 at 3.9 eV and 1.9 at 4.9 eV.", "Light of 589 nm lies above the direct gap, so the index there is the real part of a complex one, which we haven't tested and which can change fast with the wavelength. The mean index doesn't rise from 656 nm to 486, where it is 2.20 and 2.07, so it has no Abbe number.", "Sunlight (AM1.5G) offers 19.3 mA/cm² above the band gap of 1.81 eV, of which a film 500 nm thick on a mirror, with no reflection at its front, absorbs 15.7 by direct transitions. With only the radiative loss of a perfect absorber with that gap, a film's efficiency would be 21.9%."]}, "run_times": {"this_property": ["HSE06 single point with band energies (14 atoms, 30 k-points, bands at 4 k-points, spin-polarised): 56 s on 16 vCPUs (Intel Xeon).", "r²SCAN+U+rVV10 single point with independent-particle optics (14 atoms, 128 k-points, 64-point k-mesh for the optics, 152 bands, k·p interpolation between the k-points, spin-polarised): 92 s on 16 vCPUs (Intel Xeon).", "r²SCAN+U+rVV10 single point with independent-particle optics (14 atoms, 128 k-points, 1 k-point for the optics, 42 empty bands, spin-polarised): 2.2 min on 16 vCPUs (Intel Xeon).", "Together these used 75 vCPU-minutes."]}}